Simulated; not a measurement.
{"formula": "Ag2ZrTe3", "space_group": "C2/m", "property": "Seebeck coefficient against doping and temperature", "of": {"carriers": "holes"}, "method": {"name": "Boltzmann equation at a constant relaxation time, on HSE06's bands with spin–orbit coupling, as our own script fitted them to its levels and r²SCAN's", "program": "The DFT code and BoltzTraP2 26.3.1", "known_error": "In our tests on 16 doped crystals with gaps under 1 eV in r²SCAN, it missed 66 measured coefficients by 20 μV/K in the median, and nine in ten by under 70."}, "notes": ["BoltzTraP2 interpolated the bands from 254 k-points that symmetry leaves distinct, and misses further points near the edges by about 1 meV.", "Each mass is that of one parabolic band with as many holes and the same conductivity or Seebeck coefficient. Those are of the holes alone, and count the undoped crystal's own among them.", "The values without an axis are for grains of all orientations side by side. In so low a symmetry the axes are the conductivity's principal ones, which are found anew at each doping and temperature.", "While one sign of carrier conducts, the coefficient depends on how the relaxation time changes with energy, and not on its length. The second set of values has scattering in proportion to the density of states, which in doped crystals missed measurements by more, nearly always falling short, and sometimes had the wrong sign.", "The highest power factor is sought among the dopings of 10¹⁷ to 10²¹ per cm³ that give the coefficient the carriers' own sign, and leave the Fermi level within 0.5 eV of the gap.", "Doping only moves the Fermi level in the static crystal's bands, which is crude at 10²¹ per cm³. Phonon drag and polarons are left out, and whether the crystal can be so doped or so heated isn't calculated.", "The remaining notes are on the crystal's structure and ground state.", "r²SCAN+rVV10 puts Cu's and Ag's filled d levels too high, so such a compound's gap is typically 0.6 to 1.1 eV too narrow, and can close."], "caution": "Some of these results are doubtful; see the notes after them.", "values": {"net_doping_per_cm3": [1e+18, 1e+19, 1e+20, 1e+21], "seebeck_coefficient_microvolt_per_K": {"300 K": [473, 284, 125, 40], "600 K": [579, 387, 202, 73], "900 K": [238, 429, 257, 104]}, "seebeck_coefficient_with_scattering_by_density_of_states_microvolt_per_K": {"300 K": [366, 184, 78, -11], "600 K": [495, 303, 135, 9], "900 K": [291, 356, 181, 38]}, "seebeck_coefficient_by_axis_microvolt_per_K": {"best conducting": {"300 K": [487, 296, 124, 67], "600 K": [575, 379, 188, 109], "900 K": [78, 418, 230, 141]}, "second": {"300 K": [450, 263, 123, 15], "600 K": [584, 398, 224, 38], "900 K": [414, 447, 296, 64]}, "third": {"300 K": [483, 294, 133, 23], "600 K": [582, 390, 201, 46], "900 K": [291, 420, 243, 70]}}, "conductivity_over_relaxation_time_1e18_per_ohm_m_s": {"300 K": [0.048, 0.47, 4.2, 29], "600 K": [0.041, 0.4, 3.8, 27], "900 K": [0.097, 0.36, 3.4, 26]}, "conductivity_over_relaxation_time_by_axis_1e18_per_ohm_m_s": {"best conducting": {"300 K": [0.067, 0.67, 6.5, 40], "600 K": [0.059, 0.58, 5.5, 39], "900 K": [0.13, 0.48, 4.4, 39]}, "second": {"300 K": [0.051, 0.48, 3.7, 32], "600 K": [0.04, 0.4, 3.7, 29], "900 K": [0.11, 0.4, 3.8, 25]}, "third": {"300 K": [0.026, 0.26, 2.5, 16], "600 K": [0.024, 0.23, 2.3, 14], "900 K": [0.053, 0.21, 1.9, 12]}}, "undoped_seebeck_coefficient_microvolt_per_K": {"600 K": 114, "900 K": 71}, "undoped_seebeck_coefficient_with_scattering_by_density_of_states_microvolt_per_K": {"600 K": 358, "900 K": 174}, "undoped_seebeck_coefficient_by_axis_microvolt_per_K": {"best conducting": {"600 K": -196, "900 K": -113}, "second": {"600 K": 434, "900 K": 284}, "third": {"600 K": 323, "900 K": 218}}, "undoped_conductivity_over_relaxation_time_1e18_per_ohm_m_s": {"600 K": 0.0042, "900 K": 0.087}, "undoped_conductivity_over_relaxation_time_by_axis_1e18_per_ohm_m_s": {"best conducting": {"600 K": 0.0061, "900 K": 0.13}, "second": {"600 K": 0.0044, "900 K": 0.084}, "third": {"600 K": 0.0022, "900 K": 0.045}}, "undoped_carriers_of_each_sign_per_cm3": {"600 K": 6.1e+16, "900 K": 1.4e+18}, "fermi_level_below_the_valence_band_top_eV": {"300 K": [-0.07, 0.0, 0.08, 0.3], "600 K": [-0.21, -0.09, 0.05, 0.28], "900 K": [-0.32, -0.2, -0.01, 0.26]}, "conductivity_mass_in_electron_masses": {"300 K": [0.58, 0.6, 0.67, 0.96], "600 K": [0.69, 0.7, 0.74, 1.0], "900 K": [0.8, 0.81, 0.84, 1.1]}, "seebeck_mass_in_electron_masses": {"300 K": [0.85, 0.9, 1.0, 1.3], "600 K": [1.0, 1.0, 1.1, 1.3], "900 K": [1.1, 1.1, 1.1, 1.3]}, "highest_power_factor_over_relaxation_time_1e10_W_per_m_K2_s": {"300 K": 6.6, "600 K": 17, "900 K": 30}, "doping_at_that_power_factor_per_cm3": {"300 K": 9e+19, "600 K": 3e+20, "900 K": 5e+20}, "seebeck_coefficient_at_that_power_factor_microvolt_per_K": {"300 K": 132, "600 K": 138, "900 K": 142}, "gap_of_these_bands_eV": 0.77}, "structure": {"cell": {"a": 21.019, "b": 4.216, "c": 7.533, "beta": 92.97}, "sites": [["Ag", "4i", 0.04, 0, 0.1584], ["Ag", "4i", 0.2921, 0, 0.5506], ["Zr", "4i", 0.3536, 0, 0.9367], ["Te", "4i", 0.0962, 0, 0.8311], ["Te", "4i", 0.2429, 0, 0.1981], ["Te", "4i", 0.4217, 0, 0.6268]], "relaxed_in": "r²SCAN+rVV10", "starting_structure": "a calculated one, made by putting other elements into a structure from the Materials Project or the Crystallography Open Database and relaxing it with the learned potential PET-OMat"}, "ground_state": {"method": "r²SCAN+rVV10", "program": "dft", "energy_above_hull_meV_per_atom": 7, "magnetic_order": "none"}, "notes_on_the_results": {"notes": ["The bands are r²SCAN's, corrected by a fit to HSE06's own levels at 48 k-points. Near the edges the fit misses a point that is left out of it by about 7 meV, on average.", "The bands have a gap of 0.77 eV, against a gap of 0.48 eV in r²SCAN with spin–orbit coupling. HSE06 was made self-consistent on a thin k-mesh, which can widen a narrow gap by about 0.05 eV.", "Within 0.3 eV of their top, the valence bands have maxima at Γ (one valley), at a point near k = (0.01, 0.14, 0) (2 valleys, 0.04 eV lower) and at a point near k = (0.38, 0, −0.08) (2 valleys, 0.21 eV lower). Here k is in the reciprocal axes of the conventional cell. Near the valence band's top the fit misses one of HSE06's own levels by 32 meV, so a valley there may be only the fit's, and the holes' masses and coefficients may be well off. Valleys with a barrier of under 15 meV between them count as one.", "The undoped crystal's own electrons and holes change the coefficient by 10 μV/K or more up to 10¹⁹ per cm³ at 900 K, and the second set's often at heavier doping and lower temperature too. Those values hang on the gap, and on giving electrons and holes the same relaxation time.", "The undoped values hang on the gap, and the coefficient above all on the assumption that electrons and holes have the same relaxation time. At 600 K they hold only for a perfect crystal, since a real one's defects can outnumber so few carriers. At 300 K the gap is too wide for the sums to give them."]}, "run_times": {"this_property": ["r²SCAN single point, 2 runs (12 atoms): 12 s (36 k-points) and 25 s (135 k-points) on 4 vCPUs (AMD EPYC).", "r²SCAN single point with band energies, 2 runs (12 atoms, 80 k-points): 8 s (bands at 31 k-points) and 19 s (bands at 133 k-points) on 16 vCPUs (AMD EPYC).", "r²SCAN single point with band energies (12 atoms, 80 k-points, bands at 10 k-points): 21 s on 4 vCPUs (AMD EPYC).", "r²SCAN+SOC single point with band energies, 7 runs (12 atoms, 60 k-points): from 16 s (bands at 6 k-points) to 44 s (bands at 60 k-points) on 16 vCPUs (AMD EPYC), summing to 3.7 min.", "Gaussian-process model of a hybrid's correction to the bands, 4 runs: 1 to 2 s each on 4 vCPUs (AMD EPYC), summing to 6 s.", "HSE06+SOC single point with band energies, 6 runs (12 atoms, 15 k-points, light settings): from 48 s (bands at 6 k-points) to 3.3 min (bands at 9 k-points) on 32 vCPUs, summing to 10 min.", "BoltzTraP2, band interpolation and Boltzmann transport (12 atoms, 10 bands, 254 irreducible k-points): 5 s on 4 vCPUs (Intel Xeon).", "BoltzTraP2, band interpolation and search for valleys (12 atoms, 10 bands, 254 irreducible k-points): 3 s on 4 vCPUs (Intel Xeon).", "Together these used 6.6 vCPU-hours."]}}